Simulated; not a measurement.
{"formula": "Dy2O3", "space_group": "Ia-3", "property": "Seebeck coefficient against doping and temperature", "of": {"carriers": "holes"}, "method": {"name": "Boltzmann equation at a constant relaxation time, on r²SCAN's bands with spin–orbit coupling", "program": "VASP 6.6.1 and BoltzTraP2 26.3.1"}, "notes": ["The bands are VASP's, with its own PAW files, since our DFT code can't give spin–orbit coupling with the PAW files that we made to hold 4f in the core. So their gap without the coupling can differ from the ground state's.", "BoltzTraP2 interpolated the bands from 37 k-points that symmetry leaves distinct, and misses further points near the edges by about 2 meV.", "Each mass is that of one parabolic band with as many holes and the same conductivity or Seebeck coefficient.", "While one sign of carrier conducts, the coefficient depends on how the relaxation time changes with energy, and not on its length. The second set of values has scattering in proportion to the density of states, which in doped crystals missed measurements by more, nearly always falling short, and sometimes had the wrong sign.", "Doping only moves the Fermi level in the static crystal's bands, which is crude at 10²¹ per cm³. Phonon drag and polarons are left out, and whether the crystal can be so doped or so heated isn't calculated.", "The remaining notes are on the crystal's structure and ground state.", "Dy is calculated as trivalent, with its 4f electrons held in the core, so their moment and levels are left out. Its PAW file is pslibrary's, regenerated with an added f projector that was set by agreement with VASP.", "The gap in r²SCAN is usually too narrow, but the 4f levels that are left out, above all Pr's and Tb's, can really lie inside a wide gap, and make the real one narrower still."], "caution": "Some of these results are doubtful; see the notes after them.", "structure": {"cell": {"a": 10.598}, "sites": [["Dy", "8a", 0, 0, 0], ["Dy", "24d", 0.2825, 0, 0.25], ["O", "48e", 0.0986, 0.141, 0.6295]], "relaxed_in": "r²SCAN", "starting_structure": "a calculated one from the Materials Project"}, "values": {"net_doping_per_cm3": [1e+18, 1e+19, 1e+20, 1e+21], "seebeck_coefficient_microvolt_per_K": {"300 K": [752, 553, 355, 159], "600 K": [809, 610, 412, 214], "900 K": [846, 648, 449, 252]}, "seebeck_coefficient_with_scattering_by_density_of_states_microvolt_per_K": {"300 K": [719, 520, 324, 138], "600 K": [788, 590, 392, 196], "900 K": [826, 628, 429, 232]}, "conductivity_over_relaxation_time_1e18_per_ohm_m_s": {"300 K": [0.0056, 0.056, 0.55, 4.9], "600 K": [0.0037, 0.037, 0.36, 3.4], "900 K": [0.0027, 0.027, 0.27, 2.6]}, "fermi_level_below_the_valence_band_top_eV": {"300 K": [-0.17, -0.12, -0.05, 0.01], "600 K": [-0.4, -0.28, -0.16, -0.03], "900 K": [-0.64, -0.46, -0.28, -0.1]}, "conductivity_mass_in_electron_masses": {"300 K": [5.1, 5.1, 5.1, 5.8], "600 K": [7.7, 7.7, 7.7, 8.3], "900 K": [10, 10, 10, 11]}, "seebeck_mass_in_electron_masses": {"300 K": [7.4, 7.4, 7.3, 6.7], "600 K": [5.8, 5.8, 5.7, 5.4], "900 K": [5.1, 5.1, 5.1, 4.9]}, "highest_power_factor_over_relaxation_time_1e10_W_per_m_K2_s": {"300 K": 13, "600 K": 15, "900 K": 16}, "doping_at_that_power_factor_per_cm3": {"300 K": 7e+20, "600 K": 1e+21, "900 K": 1e+21}, "seebeck_coefficient_at_that_power_factor_microvolt_per_K": {"300 K": 188, "600 K": 214, "900 K": 252}, "gap_of_these_bands_eV": 4.5}, "ground_state": {"method": "r²SCAN", "program": "our DFT code", "energy_above_hull_meV_per_atom": 0, "magnetic_order_without_4f_moments": "none"}, "notes_on_the_results": {"notes": ["The holes are so heavy that they may hop rather than move in bands, which the calculation assumes.", "The bands have a gap of 4.50 eV, against a gap of 4.52 eV without spin–orbit coupling. The 4f electrons of Dy are held in the core. That leaves out their moments, which would scatter the carriers, and their levels, which may lie in the gap and trap them.", "Within 0.3 eV of their top, the valence bands have maxima at a point near k = (0.46, 0, 0) (6 valleys), at Γ (one valley, 0.02 eV lower), at Γ (one valley, 0.07 eV lower), at H (one valley, shared by 2 bands, 0.11 eV lower) and further off at other points. Here k is in the reciprocal axes of the conventional cell. Valleys with a barrier of under 15 meV between them count as one.", "The highest power factor is sought among the dopings of 10¹⁷ to 10²¹ per cm³ that give the coefficient the carriers' own sign, and leave the Fermi level within 0.5 eV of the gap. At 600 and 900 K it is still rising at one of those limits.", "The remaining notes are on the crystal's structure and ground state.", "Only estimates put some other structures of this formula higher, so one may still be lower. They rest partly on a stored DFT result in VASP's r²SCAN+rVV10, shifted by a fit to the scale of our DFT code's r²SCAN, and partly on a structure that a learned potential relaxed, and DFT didn't."], "on_the_method": {"known_error": "In our only tests with gaps over 1 eV in r²SCAN, on three oxides and TiCoSb, whose gaps reach 2.2 eV, it fell short of all 14 measured coefficients, typically by a third."}}, "run_times": {"this_property": ["VASP, r²SCAN single point, 2 runs (40 atoms): 4.7 min (2×2×2 k-mesh, light settings) and 11 min (32 k-points) on 4 vCPUs.", "VASP, r²SCAN single point with band energies (40 atoms, 3×3×3 k-mesh, bands at 38 k-points): 12 min on 16 vCPUs (Intel Xeon).", "VASP, r²SCAN+SOC single point with band energies, 3 runs (40 atoms, 3×3×3 k-mesh): from 34 min (bands at 8 k-points) to 2.4 h (bands at 38 k-points) on 16 vCPUs, summing to 3.9 h.", "BoltzTraP2, band interpolation and Boltzmann transport (40 atoms, 38 bands, 37 irreducible k-points): 7 s on 4 vCPUs (AMD EPYC).", "BoltzTraP2, band interpolation and search for valleys (40 atoms, 38 bands, 37 irreducible k-points): 2 s on 4 vCPUs (AMD EPYC).", "Together these used 67 vCPU-hours."]}}